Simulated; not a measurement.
{"formula": "CaEu2NbO6", "space_group": "P2_1/c", "property": "Mössbauer parameters", "of": {"nucleus": "151Eu"}, "method": {"name": "r²SCAN", "program": "dft", "known_error": "In our tests its isomer shifts missed 26 measured ones by 1.3 mm/s on average, of a range of 14."}, "notes": ["The parameters are for atoms at rest. Velocities are for the γ ray of 21.54 keV. The coupling is eQVzz, for the ground level's tabulated quadrupole moment Q of +903 mb (Stone, IAEA, INDC(NDS)-0833, 2021).", "The isomer shift is against EuF₃, from the density at the nucleus by a straight line that is fitted to the measured shifts of 26 sites. It spreads the shifts of Eu(II) about half as widely again as they are measured. For Eu(III) it has held only in oxides and a fluoride. Beside Cl and Br, r²SCAN left that ion partly divalent, and its shift 4 mm/s too low. We haven't compared this nucleus's calculated couplings with measured ones.", "Spin–orbit coupling is left out, which can move the gradients at and beside Eu. In our tests it moved some heavy elements' by next to nothing, and Bi's in Bi₂Se₃ by over half.", "The gradients are those of the magnetic state, whose order, uneven filling of the orbitals or slight distortion can give a site a gradient or an asymmetry that the structure's symmetry forbids.", "In a metal, Eu that is really trivalent or of intermediate valence can come out too nearly divalent, with a shift that is several mm/s too low.", "The remaining notes are on the crystal's structure and ground state.", "r²SCAN can make the volume of a compound of divalent Eu 5% too small. It also binds trivalent Eu too weakly, by about 0.6 eV for each Eu atom beyond its usual error, in our test against measurement.", "r²SCAN can choose the wrong magnetic order in a metal."], "caution": "The crystal's structure or ground state is in some doubt; see the notes after the results.", "values": {"sites": {"Eu": {"isomer_shift_mm_per_s": -5.8, "quadrupole_coupling_mm_per_s": null}}}, "structure": {"cell": {"a": 5.656, "b": 5.922, "c": 9.89, "beta": 124.55}, "sites": [["Ca", "2a", 0, 0, 0], ["Eu", "4e", 0.2316, 0.0566, 0.7455], ["Nb", "2d", 0.5, 0, 0.5], ["O", "4e", 0.1607, 0.1777, 0.4487], ["O", "4e", 0.26, 0.7183, 0.4327], ["O", "4e", 0.3836, 0.0504, 0.2697]], "relaxed_in": "r²SCAN", "starting_structure": "a guess, made by putting other elements into another crystal's structure, and relaxing or resizing it with learned potentials"}, "ground_state": {"method": "r²SCAN", "program": "dft", "energy_above_hull_meV_per_atom": 0, "magnetic_order": "antiferromagnetic", "kind_of_order_is_decided_in_this_method": false}, "notes_on_the_results": {"notes": ["At Eu the calculation gives a quadrupole coupling eQVzz of −18.19 mm/s, from Vzz = −14.5 at 68° to its shortest bond (to O) and η = 0.44, with Vzz in 10²¹ V/m².", "No quadrupole coupling is given as a value, since the f shell isn't half full, and this calculation can't be relied on for which of its orbitals are filled.", "No hyperfine field is given, since in our tests at Eu and Gd its contact part was 3 to 8 times the whole measured field.", "The remaining notes are on the crystal's structure and ground state.", "Its Eu has a moment of about 6 μB, which marks it as trivalent, or nearly so. The real trivalent ion has no moment in its ground state, since its orbital moment, which is left out here, cancels its spin. r²SCAN also puts its one empty majority-spin 4f level at or just above the Fermi level, which closes any real gap or makes it far too narrow.", "The magnetic order is undecided, since the lowest states are too close to rank with confidence.", "r²SCAN puts europium's filled 4f states too high, which often closes a gap. In that functional the crystal's electrons nearly fill whole bands, so the real one may well be a semiconductor."]}, "run_times": {"this_property": ["r²SCAN single point with electric field gradients, 2 runs (20 atoms, spin-polarised): 10 min (336 k-points) and 16 min (672 k-points) on 16 vCPUs (Intel Xeon)."]}}